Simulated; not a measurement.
{"formula": "Sr2CdO2Br2", "space_group": "C2/m", "property": "relaxed structure and formation energy", "method": {"name": "r²SCAN", "program": "dft", "known_error": "On oxides and halides in our tests, it missed measured formation enthalpies by 0.07 eV per atom and volumes by 1% on average. Its competing phases and elements may have used any of our builds. Put on one zero, their energies agreed within 0.13 meV per atom in nine of ten, but about one magnetic run in fifty ended in another state."}, "notes": ["A learned potential took the relaxation's first steps, and DFT finished it. No distortion of lower symmetry was looked for, except any that an order of spins or orbitals brings, so the crystal may be unstable against one.", "The hull is built from a list of measured and predicted phases of these elements, in the same method. Most of those were relaxed by a learned potential and then loosely by DFT, which in a few left the potential's cell as it was.", "Our list of phases has no other structure of this formula, so none was compared.", "The gap in r²SCAN is typically 20 to 30% too narrow, by our tests."], "structure": {"cell": {"a": 12.226, "b": 4.031, "c": 7.83, "beta": 122.52}, "sites": [["Sr", "4i", 0.1966, 0, 0.7682], ["Cd", "2a", 0, 0, 0], ["O", "4i", 0.1857, 0, 0.0699], ["Br", "4i", 0.426, 0, 0.6449]], "relaxed_in": "r²SCAN", "before_relaxation": {"source": "a guess, made by putting other elements into another crystal's structure, and relaxing or resizing it with learned potentials", "space_group": "C2/m", "cell": {"a": 12.181, "b": 4.017, "c": 7.851, "beta": 122.29}, "sites": [["Sr", "4i", 0.1967, 0, 0.769], ["Cd", "2a", 0, 0, 0], ["O", "4i", 0.185, 0, 0.0689], ["Br", "4i", 0.425, 0, 0.6429]]}}, "values": {"formation_energy_eV_per_atom": -2.292, "energy_above_hull_meV_per_atom": 0, "cohesive_energy_eV_per_atom": 4.15, "band_gap_eV": 3.69, "gap_is_direct": false, "least_direct_gap_eV": 3.9, "density_g_per_cm3": 4.89, "volume_Å3_per_atom": 23.24, "magnetic_order": "none", "dimensions_of_bonding": 3, "is_polar": false, "nearest_neighbours_Å": {"Cd–O": 2.03, "Sr–O": 2.4, "Cd–Br": 3.15}, "neighbours": {"Sr": "3 O (2 at 2.40 and 1 at 2.44 Å) and 5 Br (2 at 3.40, 1 at 3.42 and 2 at 3.54 Å)", "Cd": "2 O at 2.03 Å (180° apart) and 4 Br at 3.15 Å [CdO₂Br₄ octahedron, uneven bonds, angles 80 to 100°]", "O": "1 Cd at 2.03 Å and 3 Sr (2 at 2.40 and 1 at 2.44 Å)", "Br": "2 Cd at 3.15 Å and 5 Sr (2 at 3.40, 1 at 3.42 and 2 at 3.54 Å)"}, "shortest_distances_of_other_pairs_Å": {"Sr–Cd": 3.71, "Sr–Sr": 3.72}, "lowest_mixture_of_other_formulas": [{"formula": "Sr4OBr6", "space_group": "P6_3mc", "share_of_atoms": 0.524, "formation_energy_eV_per_atom": -2.58, "structure_is_from": "the Materials Project"}, {"formula": "SrCdO2", "space_group": "Pnma", "share_of_atoms": 0.381, "formation_energy_eV_per_atom": -2.124, "structure_is_by_analogy": true}, {"formula": "CdO", "space_group": "Fm-3m", "share_of_atoms": 0.095, "formation_energy_eV_per_atom": -1.257, "structure_is_from": "the Materials Project"}], "energy_above_that_mixture_meV_per_atom": -12}, "notes_on_the_results": {"notes": ["Through its 3 O and 5 Br, Sr shares faces with 3 Sr and 1 Cd, edges with 6 Sr and 3 Cd, and corners with 4 Sr and 4 Cd. Through its 2 O and 4 Br, Cd shares faces with 2 Sr, edges with 6 Sr and 2 Cd, and corners with 8 Sr.", "The formation energy is relative to fcc Sr (ferromagnetic in r²SCAN, unlike the real metal; the moments lower that metal by about 8 meV per Sr atom), hcp Cd, O₂ molecules and solid Br₂.", "The relaxed crystal is itself among the listed phases, one built by analogy with a form of Sr₂HgO₂Br₂.", "No moments survive from a start with parallel spins.", "The band gap is indirect, from a point near k = (0.79, 0, −0.71) to Γ. The least direct gap lies at Γ. Here k is in the reciprocal axes of the conventional cell."]}, "run_times": {"relaxation_and_ground_state": ["The learned potential PET-MAD, first guess at the structure, which DFT may not use (7 atoms): 11 s on 4 vCPUs (AMD EPYC).", "r²SCAN single point, 2 runs (7 atoms): 12 s (60 k-points, spin-polarised) and 26 s (240 k-points) on 4 vCPUs (Intel Xeon).", "r²SCAN relaxation (7 atoms, 60 k-points, 5 steps): 13 s on 4 vCPUs (Intel Xeon).", "r²SCAN single point with band energies, 2 runs (7 atoms, 60 k-points): 11 s (bands at 16 k-points) and 21 s (bands at 111 k-points) on 4 vCPUs (Intel Xeon).", "Together these used 6.3 vCPU-minutes."]}}